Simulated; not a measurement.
{"formula": "Ba2VS3F2", "space_group": "Pnma", "property": "lattice thermal conductivity", "of": {"temperature_K": 600}, "method": {"name": "the phonons' Boltzmann equation with three-phonon, four-phonon and isotope scattering but none by spins, and wave-like tunnelling between branches, on forces from r²SCAN", "program": "The DFT code, phono3py 4.13 and FourPhonon 1.3, with our own scripts for the force constants", "known_error": "In our test of r²SCAN near 300 K on 7 crystals with such strongly damped phonons, it was typically a factor of 1.4 from the measured value, and mostly too low. None of those was a metal or a magnet, or held hydrogen."}, "notes": ["The crystal is taken as perfectly ordered, and any mixing of its elements on one kind of site, as in a solid solution, would usually lower the conductivity, and greatly if their masses differ widely.", "The conductivity is a mean over directions, for the perfect lattice as it is at 0 K, whether or not that survives to this temperature.", "The force constants were fitted to the forces in 46 randomly displaced supercells, with Born charges found by perturbation theory with PBEsol+U, on the crystal as relaxed in that, with a U of 2.4 eV on V.", "The forces are those of the ferromagnetic state that was calculated, at 0 K. Heat that the spins carry is left out, and so is their scattering of phonons. That scattering would lower the lattice's part, above all where the spins are disordered. In our test at 300 K, MnF₂, MnO and MnTe, and NiO and Fe₂O₃ with a U, came out at 0.7 to 1.4 times their measured conductivities, but Cr₂O₃ at 3.4 times.", "The strongest bonds set the cubic forces' share, which says little of a loosely held atom.", "The carriers' medians are weighted by the heat that each mode carries, and that of the free path needn't be the product of the other two. These medians follow whichever modes still carry the heat, so more scattering can raise them.", "Branches are counted from the lowest at each wavevector.", "The phonons' mesh has 147 wavevectors, and a listed mode's share of the heat is that of all its equivalent wavevectors together. The modes nearest Γ also stand for the longer waves that the mesh misses, so their shares, and those of the lowest frequencies, depend on the mesh.", "Tunnelling between branches is in the conductivity, and is left out of the shares of the heat and of the medians.", "An element's sites are numbered in the order in which the structure lists them.", "The heat capacity and the diffusivity too are the vibrations' alone.", "Wavevectors q are in the reciprocal axes of the conventional cell.", "The remaining notes are on the crystal's structure and ground state.", "r²SCAN can choose the wrong magnetic order, or give one to a crystal that really has none."], "caution": "Some of these results are doubtful; see the notes after them.", "structure": {"cell": {"a": 6.168, "b": 18.707, "c": 6.394}, "sites": [["Ba", "8d", 0.2489, 0.0784, 0.0027], ["V", "4c", 0.3369, 0.25, 0.4053], ["S", "4c", 0.2089, 0.25, 0.0739], ["S", "8d", 0.2494, 0.1446, 0.5198], ["F", "8d", -0.0002, 0.4999, 0.749]], "relaxed_in": "r²SCAN", "starting_structure": "a guess, made by putting other elements into another crystal's structure, and relaxing or resizing it with learned potentials"}, "values": {"conductivity_W_per_m_K": 1.2, "conductivity_by_axis_W_per_m_K": {"a": 1.5, "b": 1.2, "c": 0.98}, "isotopically_pure_conductivity_W_per_m_K": 1.2, "conductivity_in_100_nm_grains_W_per_m_K": 0.98, "conductivity_by_axis_within_one_100_nm_grain_W_per_m_K": {"a": 1.2, "b": 0.9, "c": 0.84}, "frequency_below_which_heat_is_carried_in_100_nm_grains_cm-1": {"50%": 43, "90%": 167}, "percent_of_heat_by_the_lowest_three_branches_in_100_nm_grains": 50, "lattice_thermal_diffusivity_mm2_per_s": 0.69, "isochoric_heat_capacity_MJ_per_m3_K": 1.75, "heat_carriers": {"median_free_path_nm": 17, "median_speed_km_per_s": 2.1, "median_lifetime_ps": 6.0, "percent_of_heat_capacity_that_carries_half_the_heat": 0.64}, "frequency_below_which_heat_is_carried_cm-1": {"50%": 39, "90%": 113}, "percent_of_heat_by_frequency_cm-1": {"0 to 25": 23, "25 to 50": 42, "50 to 75": 20, "75 to 100": 4, "100 to 125": 3, "125 to 150": 1, "150 to 175": 1, "175 to 200": 1, "200 to 225": 2, "225 to 250": 1, "over 250": 4}, "percent_of_heat_by_branch": {"1": 19, "2": 21, "3": 18, "4": 7, "5": 10, "6": 4, "7 to 96": 21}, "modes_that_carry_the_most_heat": [{"branch": 3, "at": "q = (0, 1/3, 0)", "equivalent_wavevectors": 2, "frequency_cm-1": 26, "speed_km_per_s": 4.4, "lifetime_ps": 27, "percent_of_heat": 6.0}, {"branch": 1, "at": "q = (1/7, 0, 0)", "equivalent_wavevectors": 2, "frequency_cm-1": 18, "speed_km_per_s": 2.3, "lifetime_ps": 43, "percent_of_heat": 3.7}, {"branch": 3, "at": "q = (1/7, 0, 0)", "equivalent_wavevectors": 2, "frequency_cm-1": 32, "speed_km_per_s": 4.0, "lifetime_ps": 13, "percent_of_heat": 3.3}, {"branch": 5, "at": "q = (1/7, 1/3, 0)", "equivalent_wavevectors": 4, "frequency_cm-1": 43, "speed_km_per_s": 4.1, "lifetime_ps": 7.6, "percent_of_heat": 3.2}, {"branch": 2, "at": "q = (0, 0, 1/7)", "equivalent_wavevectors": 2, "frequency_cm-1": 17, "speed_km_per_s": 2.3, "lifetime_ps": 39, "percent_of_heat": 3.1}, {"branch": 2, "at": "q = (0, 1/3, 1/7)", "equivalent_wavevectors": 4, "frequency_cm-1": 23, "speed_km_per_s": 2.4, "lifetime_ps": 19, "percent_of_heat": 2.6}, {"branch": 1, "at": "q = (1/7, 1/3, 1/7)", "equivalent_wavevectors": 8, "frequency_cm-1": 26, "speed_km_per_s": 2.1, "lifetime_ps": 12, "percent_of_heat": 2.5}, {"branch": 2, "at": "q = (1/7, 1/3, 0)", "equivalent_wavevectors": 4, "frequency_cm-1": 23, "speed_km_per_s": 2.3, "lifetime_ps": 18, "percent_of_heat": 2.3}], "heat_capacity_weighted_anharmonic_linewidth_percent_of_frequency": 5.2, "cubic_forces_at_classical_thermal_displacements_percent_of_harmonic": 29, "four_phonon_percent_of_heat_carrying_phonons_scattering": 12, "tunnelling_percent_of_conductivity": 17}, "ground_state": {"method": "r²SCAN", "program": "dft", "energy_above_hull_meV_per_atom": 0, "magnetic_order": "ferromagnetic", "kind_of_order_is_decided_in_this_method": false}, "notes_on_the_results": {"notes": ["The conductivity would be 14% higher without four-phonon scattering, and unchanged in the relaxation-time approximation.", "Our own correction for the longest sound waves, which phono3py's mesh samples poorly, gives 15% of the conductivity.", "The grains' walls are taken to scatter every phonon. The conductivity in grains includes 0.21 W/(m K) of tunnelling, which was calculated again with the walls' scattering added to the modes' widths. The values by axis within one grain include tunnelling.", "Tunnelling isn't calculated again for the mean values without four-phonon scattering and with one isotope of each element, but is held at 0.21 W/(m K).", "By the fitted force constants, the lowest optical mode at Γ is 34 cm⁻¹, moving the atoms mostly along c, with 80% of its kinetic energy on Ba and 10% on F; and the lowest mode of the waves that double the cell, at q = (0, 1/2, 0), is 21 cm⁻¹, moving the atoms mostly along c, with 64% of its kinetic energy on Ba and 19% on S (13% on S2). Under 40 cm⁻¹ the fit can be off by tens of cm⁻¹, and can hide a weak instability. A mode can be low because its atoms are heavy, so these shares needn't show which atom is held most loosely.", "At 600 K its phonons are strongly damped. Heat then also shifts their frequencies, which is left out, and can change the value by a third or more.", "A separate calculation of its harmonic spectrum, by frozen waves, found no imaginary mode at its own wavevectors.", "The remaining notes are on the crystal's structure and ground state.", "The magnetic order is undecided, since the lowest states are too close to rank with confidence.", "Without a U, the gap in r²SCAN of a compound with moments on an open d shell can be several times too narrow."]}, "run_times": {"this_property": ["Drawing of randomly displaced supercells: 3 s on 4 vCPUs (AMD EPYC).", "r²SCAN single point, 50 runs (spin-polarised): from 31 s (96 atoms, 3 k-points) to 4.7 min (160 atoms, 8 k-points) on 16 vCPUs, summing to 67 min.", "PBEsol+U single point, 2 runs (32 atoms, 12 k-points, spin-polarised): 28 to 35 s each on 4 vCPUs (AMD EPYC).", "PBEsol+U single point (32 atoms, 60 k-points, spin-polarised): 25 s on 16 vCPUs (AMD EPYC).", "PBEsol+U search for the lowest filling of the orbitals (32 atoms, 9 k-points, spin-polarised, light settings): 2.8 min on 4 vCPUs (AMD EPYC).", "PBEsol+U relaxation (32 atoms, 12 k-points, spin-polarised, 7 steps): 23 s on 16 vCPUs (AMD EPYC).", "PBEsol+U single point with band energies, 3 runs (32 atoms, 60 k-points, spin-polarised): from 30 s (bands at 10 k-points) to 50 s (bands at 50 k-points) on 16 vCPUs (AMD EPYC), summing to 2.0 min.", "PBEsol+U DFPT permittivity and Born charges with their ground state (32 atoms, 32 k-points, further k-points of its own for the field's response, spin-polarised): 2.5 min on 16 vCPUs (AMD EPYC).", "phono3py and FourPhonon, phonon Boltzmann transport with three-phonon scattering and randomly sampled four-phonon processes, after a fit of force constants to given forces (32 atoms, 147 three-phonon q-points): 11 min on 16 vCPUs (AMD EPYC).", "Together these used 23 vCPU-hours."]}}